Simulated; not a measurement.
{"formula": "La2Ag2GeSi", "space_group": "P-6m2", "property": "plasma frequency and Fermi velocity", "method": {"name": "r²SCAN", "program": "The DFT code and BoltzTraP2 26.3.1", "known_error": "In our tests on 28 metals, its plasma frequencies missed the measured ones by 13% in the median and were mostly too high, most of all in the magnets Fe and FeSn, at 1.7 and 2.6 times the measured."}, "notes": ["BoltzTraP2 interpolated the bands from 308 irreducible k-points. The sums over the Fermi surface are at 300 K, without spin–orbit coupling. The plasma frequency is Drude's, unscreened. All electrons are taken to have one mean free path λ, which isn't calculated. Correlations that make electrons heavier are left out."], "values": {"plasma_frequency_eV": 1.83, "rms_fermi_velocity_1e5_m_per_s": 4.83, "resistivity_times_mean_free_path_1e-16_ohm_m2": 77.7, "lowest_plasma_frequency_eV": 0.94, "highest_plasma_frequency_eV": 2.14, "resistivity_times_mean_free_path_along_best_axis_1e-16_ohm_m2": 59.6, "resistivity_times_mean_free_path_along_worst_axis_1e-16_ohm_m2": 199}, "structure": {"cell": {"a": 4.507, "c": 8.166}, "sites": [["La", "2g", 0, 0, 0.2493], ["Ag", "1c", "1/3", "2/3", 0], ["Ag", "1f", "2/3", "1/3", 0.5], ["Ge", "1d", "1/3", "2/3", 0.5], ["Si", "1e", "2/3", "1/3", 0]], "relaxed_in": "r²SCAN", "starting_structure": "a calculated one from the Open Quantum Materials Database"}, "ground_state": {"method": "r²SCAN", "program": "dft", "energy_above_hull_meV_per_atom": 4, "magnetic_order": "none"}, "notes_on_the_results": {"notes": ["The plasma frequency is 2.14 eV in the ab plane and 0.94 along c, with a root mean square of 1.83. On their own k-mesh, these sums have 0.13 states per eV and atom at the Fermi level.", "The resistivity times λ is 59.6 × 10⁻¹⁶ Ω m² in the ab plane and 199 along c, with a harmonic mean of 77.7."]}, "run_times": {"this_property": ["r²SCAN single point with band energies, 2 runs (6 atoms, 405 k-points): 22 s (bands at 56 k-points) and 29 s (bands at 135 k-points) on 4 vCPUs (AMD EPYC).", "r²SCAN single point with band energies, 3 runs (6 atoms, 405 k-points): from 11 s (bands at 320 k-points) to 12 s (bands at 308 k-points) on 16 vCPUs (AMD EPYC), summing to 35 s.", "BoltzTraP2, band interpolation and Boltzmann transport, 3 runs (6 atoms, 6 bands): from 4 s (56 irreducible k-points) to 4 s (308 irreducible k-points) on 4 vCPUs (AMD EPYC), summing to 12 s.", "Together these used 14 vCPU-minutes."]}}